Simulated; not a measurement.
{"formula": "Y2Hf2O5Se2", "space_group": "I4/mmm", "property": "infrared spectrum", "method": {"name": "r²SCAN, from the harmonic vibrations at Γ and the Born charges", "program": "dft", "known_error": "In our tests of r²SCAN on 200 measured infrared and Raman lines of 41 crystals, half of the frequencies were within 1.6% and nine in ten within 7%, soft ones worst, but no intensity was compared with a measurement."}, "notes": ["By symmetry, the optical modes are 4A1g + B1g + 5Eg, seen in Raman spectra alone; 4A2u + 5Eu, seen in infrared spectra alone; and B2u, seen in neither.", "Only a few kinds of bond are examined in naming a mode's motion, so it may also stretch others.", "The lines are at their harmonic, transverse frequencies. Stability away from Γ wasn't calculated. Intensities are areas, averaged over directions and for a mole of the formula as it's written. A relative one has the largest as 100, and is null where symmetry forbids the line. Brackets give the direction of the field that is absorbed. Only the main shares of the kinetic energy are given.", "The values leave out spin–orbit coupling.", "The remaining notes are on the crystal's structure and ground state.", "The gap in r²SCAN is typically 20 to 30% too narrow, by our tests.", "With spin–orbit coupling a gap in r²SCAN is usually too narrow, so it needn't be nearer the real one than the gap without."], "caution": "Some of these results are doubtful; see the notes after them.", "structure": {"cell": {"a": 3.944, "c": 24.362}, "sites": [["Y", "4e", 0, 0, 0.3343], ["Hf", "4e", 0, 0, 0.0796], ["O", "2a", 0, 0, 0], ["O", "8g", 0, 0.5, 0.1031], ["Se", "4e", 0, 0, 0.2065]], "relaxed_in": "r²SCAN", "starting_structure": "a calculated one, made by putting other elements into a structure from the Materials Project or the Crystallography Open Database and relaxing it with the learned potential PET-OMat"}, "values": {"infrared_active_lines": 9, "strongest_line_cm-1": 588, "its_intensity_km_per_mol": 3416, "total_intensity_km_per_mol": 11809, "highest_polar_longitudinal_frequency_cm-1": 956, "lines": [{"frequency_cm-1": 51, "symmetry": "Eg", "relative_intensity": null, "raman_active": true, "kinetic_energy": "Hf 58%, Y 23%"}, {"frequency_cm-1": 99, "symmetry": "Eu (⊥ c)", "relative_intensity": 0, "raman_active": false, "kinetic_energy": "Se 44%, Hf 36%"}, {"frequency_cm-1": 117, "symmetry": "Eg", "relative_intensity": null, "raman_active": true, "kinetic_energy": "Y 36%, Se 34%, Hf 28%"}, {"frequency_cm-1": 122, "symmetry": "A1g", "relative_intensity": null, "raman_active": true, "kinetic_energy": "Y 54%, Se 31%"}, {"frequency_cm-1": 128, "symmetry": "A2u (∥ c)", "relative_intensity": 3, "raman_active": false, "kinetic_energy": "Se 51%, Hf 41%"}, {"frequency_cm-1": 164, "symmetry": "Eu (⊥ c)", "relative_intensity": 26, "raman_active": false, "kinetic_energy": "Y 61%, Se 36%"}, {"frequency_cm-1": 175, "symmetry": "Eg", "relative_intensity": null, "raman_active": true, "kinetic_energy": "Se 58%, Y 41%"}, {"frequency_cm-1": 187, "symmetry": "Eu (⊥ c)", "relative_intensity": 1, "raman_active": false, "kinetic_energy": "O 96%"}, {"frequency_cm-1": 194, "symmetry": "A2u (∥ c)", "relative_intensity": 11, "raman_active": false, "kinetic_energy": "Y 69%, Se 25%"}, {"frequency_cm-1": 197, "symmetry": "A1g", "relative_intensity": null, "raman_active": true, "kinetic_energy": "Se 68%, Y 21%"}, {"frequency_cm-1": 225, "symmetry": "A1g", "relative_intensity": null, "raman_active": true, "kinetic_energy": "Hf 75%, Y 20%"}, {"frequency_cm-1": 249, "symmetry": "Eg", "relative_intensity": null, "raman_active": true, "kinetic_energy": "O 89%"}, {"frequency_cm-1": 252, "symmetry": "Eu (⊥ c)", "relative_intensity": 75, "raman_active": false, "kinetic_energy": "O 88%"}, {"frequency_cm-1": 306, "symmetry": "B2u", "relative_intensity": null, "raman_active": false, "kinetic_energy": "O 100%"}, {"frequency_cm-1": 311, "symmetry": "B1g", "relative_intensity": null, "raman_active": true, "kinetic_energy": "O 100%"}, {"frequency_cm-1": 406, "symmetry": "A2u (∥ c)", "relative_intensity": 46, "raman_active": false, "kinetic_energy": "O 90%"}, {"frequency_cm-1": 499, "symmetry": "A1g", "relative_intensity": null, "raman_active": true, "kinetic_energy": "O 86%"}, {"frequency_cm-1": 588, "symmetry": "Eu (⊥ c)", "relative_intensity": 100, "raman_active": false, "kinetic_energy": "O 97%", "motion": "stretches Hf–O"}, {"frequency_cm-1": 588, "symmetry": "Eg", "relative_intensity": null, "raman_active": true, "kinetic_energy": "O 97%", "motion": "stretches Hf–O"}, {"frequency_cm-1": 859, "symmetry": "A2u (∥ c)", "relative_intensity": 82, "raman_active": false, "kinetic_energy": "O 97%", "motion": "stretches Hf–O"}]}, "ground_state": {"method": "r²SCAN", "program": "dft", "energy_above_hull_meV_per_atom": 35, "magnetic_order": "none"}, "notes_on_the_results": {"notes": ["The second strongest line, at 859 cm⁻¹, is 82% as strong as the strongest, so a small error could make them change places.", "The Born charges, as means over directions and each element's atoms, are 3.62 for Y, 5.55 for Hf, −2.79 for O and −2.18 for Se. A line's dipole needn't follow from the mean Born charges, since their principal values run from −7.15 to −0.90 for O."]}, "run_times": {"this_property": ["r²SCAN DFPT Γ-point phonons, permittivity and Born charges with their ground state (11 atoms, 100 k-points, further k-points of its own for the field's response): 35 s on 16 vCPUs (AMD EPYC)."]}}